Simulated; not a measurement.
{"formula": "BeSnAsP", "space_group": "Cc", "property": "phonon spectrum", "method": {"name": "harmonic phonons by finite displacements in r²SCAN", "program": "The DFT code for the forces and phonopy 4.13 for the dynamical matrices, with our own scripts for the force constants, their interpolation and the sums", "known_error": "In our tests of r²SCAN on insulators without moments, the highest optical frequency at Γ, without any longitudinal shift, was typically 1.3% from the measured one (91 crystals) and the entropy at 298 K 1.2% (62), with nine in ten within about 6 and 4%, but one soft polar mode was 30% too low. Those tests had phonopy's usual interpolation, and not this one, which hasn't been tested against measurement. It's least sure for the softest sound waves, which it can make too stiff or too soft, and so for the displacements, above all in layers, chains or molecules."}, "notes": ["The force constants are from frozen waves at 6 distinct wavevectors, on a superlattice that is at least 11 Å across.", "The LO–TO splitting is from Born charges and ε∞ found by perturbation theory with r²SCAN.", "The optical frequencies at Γ are without the shift of the longitudinal modes.", "The sums over the modes are given whether or not the crystal survives to each temperature, and leave out anharmonicity and thermal expansion.", "An instability between the calculated wavevectors could be missed, as could a weak one to a uniform strain.", "The Debye temperature is that of a Debye spectrum with the same mean frequency, and can lie far from the usual one, which rests on the sound waves.", "Wavevectors q are in the reciprocal axes of the conventional cell. After ≡ comes the shortest equivalent one.", "The values leave out spin–orbit coupling."], "structure": {"cell": {"a": 7.8, "b": 7.793, "c": 6.754, "beta": 125}, "sites": [["Be", "4a", 0, 0.1161, 0], ["Sn", "4a", 0.0118, 0.3711, 0.4994], ["As", "4a", 0.354, 0.152, 0.2493], ["P", "4a", 0.406, 0.4002, 0.7498]], "relaxed_in": "r²SCAN", "starting_structure": "a calculated one from the Open Quantum Materials Database"}, "values": {"has_imaginary_modes": false, "highest_frequency_cm-1": 575, "optical_frequencies_at_gamma_cm-1": [93, 93, 126, 134, 156, 185, 212, 218, 232, 238, 273, 302, 318, 334, 336, 460, 462, 500, 507, 546, 559], "highest_longitudinal_frequency_at_gamma_cm-1": 575, "frequencies_at_zone_boundary_cm-1": {"q = (1, 0, 0) ≡ (0, 1, 0)": [65, 69, 74, 75, 94, 103, 130, 173, 178, 216, 223, 230, 236, 260, 319, 324, 327, 341, 479, 485, 497, 497, 548, 562], "q = (1, 0, 1/2)": [67, 67, 74, 74, 99, 99, 141, 141, 204, 204, 231, 231, 251, 251, 316, 316, 334, 334, 482, 482, 498, 498, 555, 555], "q = (0, 0, 1/2)": [70, 70, 82, 82, 101, 101, 131, 131, 194, 194, 232, 232, 244, 244, 322, 322, 333, 333, 475, 475, 506, 506, 559, 559], "q = (1/2, 1/2, 0)": [71, 84, 96, 101, 107, 113, 144, 147, 185, 199, 216, 228, 233, 267, 316, 321, 331, 337, 468, 477, 496, 499, 529, 550], "q = (1/2, 1/2, 1/2)": [74, 84, 89, 101, 105, 115, 141, 156, 198, 210, 215, 221, 233, 250, 312, 322, 331, 335, 468, 479, 495, 507, 537, 539]}, "dispersion_cm-1": {"(ζ, 0, 0)": {"ζ = 0": [0, 0, 0, 93, 93, 126, 138, 156, 185, 213, 218, 232, 238, 273, 303, 318, 334, 340, 460, 462, 507, 514, 546, 560], "ζ = 1/4*": [38, 38, 69, 92, 100, 115, 132, 155, 185, 213, 216, 232, 236, 271, 311, 317, 335, 337, 463, 467, 505, 510, 541, 558], "ζ = 1/2*": [61, 62, 83, 97, 108, 111, 142, 144, 182, 211, 214, 232, 236, 269, 316, 321, 332, 337, 470, 475, 501, 504, 536, 555], "ζ = 3/4*": [67, 71, 79, 85, 103, 104, 126, 165, 184, 215, 215, 231, 236, 264, 317, 323, 329, 340, 476, 482, 498, 499, 542, 559], "ζ = 1": [65, 69, 74, 75, 94, 103, 130, 173, 178, 216, 223, 230, 236, 260, 319, 324, 327, 341, 479, 485, 497, 497, 548, 562]}, "(0, ζ, 0)": {"ζ = 0": [0, 0, 0, 93, 93, 126, 134, 159, 185, 212, 219, 234, 238, 274, 302, 318, 336, 336, 460, 465, 500, 515, 550, 559], "ζ = 1/4*": [30, 37, 55, 92, 101, 118, 134, 156, 186, 211, 221, 232, 236, 271, 306, 319, 335, 337, 462, 467, 499, 512, 544, 557], "ζ = 1/2*": [55, 66, 86, 94, 102, 110, 130, 153, 187, 212, 222, 230, 233, 265, 312, 320, 333, 338, 467, 473, 498, 506, 538, 555], "ζ = 3/4*": [67, 72, 85, 89, 92, 102, 128, 164, 183, 218, 220, 230, 234, 262, 317, 323, 330, 340, 474, 482, 496, 501, 542, 559], "ζ = 1": [65, 69, 74, 75, 94, 103, 130, 173, 178, 216, 223, 230, 236, 260, 319, 324, 327, 341, 479, 485, 497, 497, 548, 562]}, "(0, 0, ζ)": {"ζ = 0": [0, 0, 0, 93, 93, 126, 139, 156, 188, 212, 218, 232, 239, 273, 302, 318, 334, 339, 461, 462, 503, 507, 546, 573], "ζ = 1/8*": [25, 25, 38, 92, 92, 123, 136, 153, 183, 218, 219, 233, 238, 268, 305, 319, 334, 339, 463, 464, 503, 507, 546, 572], "ζ = 1/4*": [48, 48, 71, 89, 90, 115, 131, 146, 176, 220, 228, 232, 238, 257, 311, 320, 334, 337, 468, 469, 503, 507, 548, 569], "ζ = 3/8*": [64, 64, 83, 84, 94, 106, 129, 137, 179, 213, 230, 233, 240, 249, 318, 322, 334, 334, 473, 473, 505, 507, 553, 564], "ζ = 1/2": [70, 70, 82, 82, 101, 101, 131, 131, 194, 194, 232, 232, 244, 244, 322, 322, 333, 333, 475, 475, 506, 506, 559, 559]}}, "density_of_states": {"bin_width_cm-1": 40, "percent_of_modes": [0, 8, 16, 8, 4, 17, 5, 5, 12, 0, 0, 7, 10, 8, 0]}, "mean_frequency_cm-1": 271, "mean_frequency_by_element_cm-1": {"Be": 470, "Sn": 142, "As": 177, "P": 294}, "debye_temperature_of_the_mean_frequency_K": 520, "widest_gap_cm-1": 119, "branch_groups": [{"branches": 14, "range_cm-1": [0, 274], "kinetic_energy_percent": {"As": 41, "Sn": 39, "P": 16}}, {"branches": 4, "range_cm-1": [302, 341], "kinetic_energy_percent": {"P": 81, "Sn": 13}}, {"branches": 2, "range_cm-1": [460, 485], "kinetic_energy_percent": {"Be": 91}}, {"branches": 2, "range_cm-1": [493, 515], "kinetic_energy_percent": {"Be": 89}}, {"branches": 2, "range_cm-1": [529, 575], "kinetic_energy_percent": {"Be": 84, "P": 15}}], "zero_point_energy_meV_per_atom": 50.4, "vibrational_free_energy_meV_per_atom": {"50 K": 50, "100 K": 47, "200 K": 34, "298 K": 12, "600 K": -95, "1000 K": -295}, "vibrational_entropy_J_per_K_mol_atoms": {"50 K": 2.4, "100 K": 7.7, "200 K": 17.7, "298 K": 25.5, "600 K": 41.4, "1000 K": 53.8}, "isochoric_heat_capacity_J_per_K_mol_atoms": {"50 K": 4.9, "100 K": 10.8, "200 K": 17.9, "298 K": 21.1, "600 K": 23.8, "1000 K": 24.5}, "isochoric_specific_heat_at_298_K_J_per_g_K": 0.361, "mean_on_site_force_constant_N_per_m": {"Be": 123, "Sn": 188, "As": 167, "P": 178}, "rms_displacement_along_one_axis_at_298_K_Å": {"Be": 0.094, "Sn": 0.082, "As": 0.081, "P": 0.081}, "rms_displacement_along_one_axis_at_0_K_Å": {"Be": 0.068, "Sn": 0.037, "As": 0.04, "P": 0.048}, "rms_displacement_by_axis_at_298_K_Å": {"Be": {"a": 0.094, "b": 0.094, "c": 0.092}, "Sn": {"a": 0.082, "b": 0.082, "c": 0.083}, "As": {"a": 0.081, "b": 0.081, "c": 0.083}, "P": {"a": 0.081, "b": 0.081, "c": 0.079}}}, "ground_state": {"method": "r²SCAN", "program": "dft", "energy_above_hull_meV_per_atom": 5, "magnetic_order": "none"}, "notes_on_the_results": {"notes": ["For the interpolation, each force constant, apart from the dipoles' part, which is summed by Ewald's method, is shared among its pair's periodic images, with weights that fall as the seventh power of their distance, and the shares are then adjusted to meet Born and Huang's conditions of rotational invariance and zero stress. That leaves the modes at the superlattice's own wavevectors as they were calculated.", "The zone's boundary is listed only where a wave doubles the cell. The softest mode there has 61% of its kinetic energy on Sn and 36% on As, and moves the atoms mostly along c.", "The dispersion's lines are in the reciprocal axes of the conventional cell, and run from Γ up to the wave that doubles the primitive cell. A point with * is interpolated, which is least sure for the lowest branches, and can make a real mode imaginary, or an imaginary one real. At ζ = 0 the longitudinal modes have their shift for that direction.", "The remaining notes are on the crystal's structure and ground state.", "At its size, the gap in r²SCAN is typically 20 to 40% too narrow, by our tests, and can be under half the real one."]}, "run_times": {"this_property": ["r²SCAN single point, 25 runs (8 atoms, 128 k-points): 16 to 29 s each on 4 vCPUs (AMD EPYC), summing to 9.3 min.", "r²SCAN single point, 86 runs (16 atoms, 64 k-points): 7 to 18 s each on 16 vCPUs (AMD EPYC), summing to 19 min.", "r²SCAN DFPT permittivity and Born charges with their ground state (8 atoms, 128 k-points, 432-point k-mesh for the density and further k-points of its own for the field's response): 83 s on 16 vCPUs (AMD EPYC).", "phonopy, phonon spectrum and thermal properties from given force constants (8 atoms): 4 s on 4 vCPUs (AMD EPYC).", "phonopy, phonon spectrum and thermal properties from given force constants (8 atoms): 14 s on 1 vCPU (Intel Xeon).", "phonopy, phonon density of states from given force constants (8 atoms): 5 s on 1 vCPU (Intel Xeon).", "phonopy, phonon dispersion from given force constants (8 atoms): 1 s on 1 vCPU (Intel Xeon).", "Together these used 6.0 vCPU-hours."]}}